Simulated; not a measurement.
{"formula": "Ga", "space_group": "Cmce", "property": "electric field gradients and quadrupole couplings", "method": {"name": "r²SCAN", "program": "dft", "known_error": "In our tests on 74 crystals, 83 quadrupole couplings of various elements lay typically 10% from the measured ones, and within 25% four times in five, though small ones can be far off."}, "notes": ["The gradients are for atoms at rest. Vzz is the tensor's principal value of largest size. A coupling is the size of eQVzz/h, for the isotope's tabulated quadrupole moment Q (Stone, IAEA, INDC(NDS)-0833, 2021)."], "structure": {"cell": {"a": 4.463, "b": 7.597, "c": 4.529}, "sites": [["Ga", "8f", 0, 0.1558, 0.0848]], "relaxed_in": "r²SCAN", "starting_structure": "a measured one from the Crystallography Open Database"}, "values": {"sites": {"Ga": {"Vzz_1e21_V_per_m2": -4.77, "asymmetry": 0.09, "Vzz_axis": "towards a neighbouring Ga", "isotope": "69Ga", "quadrupole_coupling_size_MHz": 19.7, "highest_NQR_line_MHz": 9.88}}}, "measured": ["The measured quadrupole coupling of its Ga atoms is 21.648 MHz, for ⁶⁹Ga, at 285 K, by nuclear quadrupole resonance (quoted by Vianden, in a table of electric field gradients in metals).", "The measured asymmetry of the field gradient of its Ga atoms is 0.171, at 285 K, by nuclear quadrupole resonance (quoted by Vianden, in a table of electric field gradients in metals)."], "ground_state": {"method": "r²SCAN", "program": "dft", "energy_above_hull_meV_per_atom": 0, "magnetic_order": "none"}, "notes_on_the_results": {"notes": ["By Löwdin's projections, Ga's p orbital along the axis of Vzz holds 0.72 electrons, and the two across it 0.61 each on average. These counts move charge from anions to cations, so they compare only between sites with like neighbours, and to about 0.03 electron. So small an imbalance says little about the gradient."]}, "run_times": {"this_property": ["r²SCAN single point with electric field gradients, 2 runs (4 atoms): 14 s (5,184 k-points) and 26 s (12,750 k-points) on 16 vCPUs (AMD EPYC).", "r²SCAN single point (4 atoms, 2,700 k-points): 31 s on 4 vCPUs (Intel Xeon).", "Together these used 13 vCPU-minutes."]}}